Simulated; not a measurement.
{"formula": "C12H10CuIN4", "space_group": "P-1", "property": "spin–orbit splittings at the band edges", "method": {"name": "r²SCAN with spin–orbit coupling", "program": "dft", "known_error": "In our tests on 11 semiconductors with no atom heavier than tellurium, r²SCAN's split-off energies were typically 5% under the measured ones (in Carrier and Wei, arXiv:cond-mat/0403409), while its gaps are usually too narrow, and its spin splittings have had only one test against measurement (Sakano et al., arXiv:1205.3005)."}, "notes": ["The bands, and so the gap, were made self-consistent with spin–orbit coupling, with no atom moved.", "The crystal has an inversion, which with time reversal keeps every level twofold, so no band's spins are split.", "Coordinates of k are in the reciprocal axes of the conventional cell.", "The remaining notes are on the crystal's structure and ground state.", "r²SCAN binds monovalent Cu in halides too weakly against divalent Cu and the metal, by 0.3 to 0.5 eV for each Cu atom in our tests against measurement. So it makes the real CuCl, CuBr and CuI unstable, and halides with less Cu too stable.", "r²SCAN+rVV10 puts Cu's and Ag's filled d levels too high, so such a compound's gap is typically 0.6 to 1.1 eV too narrow, and can close."], "structure": {"cell": {"a": 7.8, "b": 9.56, "c": 9.961, "alpha": 105.58, "beta": 104.29, "gamma": 110.02}, "sites": [["Cu", "2i", 0.0863, 0.1601, 0.1528], ["C", "2i", 0.0835, 0.3485, 0.9608], ["C", "2i", 0.1437, 0.0369, 0.396], ["C", "2i", 0.1743, 0.3933, 0.8684], ["C", "2i", 0.2125, 0.9332, 0.4317], ["C", "2i", 0.2777, 0.973, 0.238], ["C", "2i", 0.2872, 0.2421, 0.9599], ["C", "2i", 0.3216, 0.6596, 0.3724], ["C", "2i", 0.3738, 0.7776, 0.3138], ["C", "2i", 0.4008, 0.5492, 0.3537], ["C", "2i", 0.4272, 0.3307, 0.7846], ["C", "2i", 0.4724, 0.447, 0.7232], ["C", "2i", 0.5007, 0.2164, 0.7643], ["N", "2i", 0.1547, 0.2542, 0.0168], ["N", "2i", 0.1836, 0.0598, 0.2743], ["N", "2i", 0.2987, 0.8937, 0.331], ["N", "2i", 0.304, 0.3244, 0.8681], ["H", "2i", 0.0297, 0.6257, 0.01], ["H", "2i", 0.0716, 0.0991, 0.4494], ["H", "2i", 0.1586, 0.4663, 0.8047], ["H", "2i", 0.2147, 0.8891, 0.5209], ["H", "2i", 0.2204, 0.6521, 0.4306], ["H", "2i", 0.3232, 0.959, 0.1433], ["H", "2i", 0.3747, 0.1794, 0.9847], ["H", "2i", 0.3581, 0.455, 0.3965], ["H", "2i", 0.4157, 0.5366, 0.7387], ["H", "2i", 0.453, 0.1187, 0.802], ["I", "2i", 0.206, 0.7897, 0.7903]], "relaxed_in": "r²SCAN+rVV10", "starting_structure": "a measured one from the Crystallography Open Database"}, "values": {"r²SCAN_gap_without_the_coupling_eV": 2.13, "r²SCAN_gap_with_the_coupling_eV": 2.11, "valence_top_at": "near k = (0.25, 0.17, 0.08)", "conduction_bottom_at": "near k = (−0.19, 0.04, 0.56)", "valence_spin_splitting_meV": 0, "valence_spin_splitting_coefficient_α_eV_Å": 0, "conduction_spin_splitting_meV": 0, "conduction_spin_splitting_coefficient_α_eV_Å": 0}, "ground_state": {"method": "r²SCAN+rVV10", "program": "dft", "energy_above_hull_meV_per_atom": 216, "magnetic_order": "none"}, "notes_on_the_results": {"notes": ["Without the coupling, neither edge is a threefold level that lies clear of the other bands, so no split-off energy is given.", "The remaining notes are on the crystal's structure and ground state.", "Its volume ends 6% smaller than in the measured structure from which it began. The calculation leaves out thermal and zero-point expansion."]}, "run_times": {"this_property": ["r²SCAN single point, 2 runs (56 atoms): 13 s (18 k-points) and 61 s (80 k-points) on 16 vCPUs (Intel Xeon).", "r²SCAN single point with band energies, 3 runs (56 atoms, 18 k-points): from 21 s (bands at 45 k-points) to 35 s (bands at 61 k-points) on 16 vCPUs (Intel Xeon), summing to 80 s.", "r²SCAN+SOC single point with band energies (56 atoms, 18 k-points, with a search for the band edges over many further k-points): 38 s on 16 vCPUs (AMD EPYC).", "Together these used 51 vCPU-minutes."]}}